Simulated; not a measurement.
{"formula": "TlPrMo2O8", "space_group": "P4/nnc", "property": "band gap under pressure", "method": {"name": "r²SCAN, from cells of slightly less and more volume with the shape and atoms relaxed, at 0 K", "program": "our DFT code", "known_error": "In our tests of r²SCAN on nine mostly stiff crystals without moments, the gap's dE/d ln V was on average 1.0 eV from the measured one and its dE/dP 7 meV per GPa, though a soft crystal's error per GPa can be many times that; none of those tests used our PAW files with 4f in the core."}, "notes": ["With 4f held in the core, the band edges are those of the other electrons, and the real crystal may have a 4f level between them.", "The slopes leave out spin–orbit coupling, which can change them.", "The remaining notes are on the crystal's structure and ground state.", "Pr is calculated as trivalent, with its 4f electrons held in the core, so their moment and levels are left out. Its PAW file is pslibrary's, regenerated with an added f projector that was set by agreement with VASP.", "Pr's filled 4f level can really lie above the anions' bands, and narrow the gap greatly.", "The gap in r²SCAN is usually too narrow, unless a real 4f level lies inside it.", "The ground state's values with spin–orbit coupling are our DFT code's without it, plus the changes that VASP finds in r²SCAN, since our DFT code can't add it with our PAW files that hold 4f electrons in the core."], "caution": "Some of these results are doubtful; see the notes after them.", "values": {"gap_slope_with_pressure_meV_per_GPa": null, "gap_slope_with_log_volume_eV": null, "least_direct_gap_slope_with_log_volume_eV": 6.35, "hydrostatic_bulk_modulus_GPa": 50.2}, "structure": {"origin_choice": 2, "cell": {"a": 6.312, "c": 9.633}, "sites": [["Tl", "2a", 0.25, 0.25, 0.25], ["Pr", "2b", 0.25, 0.25, 0.75], ["Mo", "4d", 0.25, 0.75, 0], ["O", "16k", 0.0585, 0.6329, 0.1102]], "relaxed_in": "r²SCAN", "starting_structure": "a calculated one from the Materials Project"}, "ground_state": {"method": "r²SCAN", "program": "our DFT code", "energy_above_hull_meV_per_atom": 0, "band_gap_eV": 3.82, "band_gap_with_spin_orbit_eV": 3.77, "magnetic_order_without_4f_moments": "none"}, "notes_on_the_results": {"notes": ["With 2% less and more volume (steps of 0.02 in ln V), and the shape and atoms relaxed, the pressure changes by +1.05 and −0.96 GPa, which is a bulk modulus of 50.2 GPa. Each 1% of volume changes a by 0.43% and c by 0.13%.", "The r²SCAN gap changes by −138 meV when squeezed and by +111 meV when stretched. Those make no single slope. The squeezed side alone gives a dE/d ln V of 6.88 eV and the stretched side 5.57, and neither counts as a result.", "The least direct gap changes by −138 meV when squeezed and by +116 meV when stretched, so its dE/d ln V is 6.35 eV and its dE/dP is −126.5 meV per GPa."]}, "run_times": {"this_property": ["Our DFT code, r²SCAN relaxation in a fixed cell, 5 runs (24 atoms, 100 k-points): from 9 s (1 step) to 18 s (4 steps) on 16 vCPUs (AMD EPYC), summing to 61 s.", "Our DFT code, r²SCAN single point with band energies, 3 runs (24 atoms, 36 k-points, bands at 48 k-points): 8 to 15 s each on 16 vCPUs (AMD EPYC), summing to 33 s.", "Together these used 25 vCPU-minutes."]}}